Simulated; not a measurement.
{"formula": "Au4Sn3", "space_group": "I-43d", "property": "relaxed structure and formation energy", "method": {"name": "r²SCAN", "program": "our DFT code", "known_error": "On alloys and other crystals with few anions or none in our tests, it missed measured formation enthalpies by 0.05 eV per atom and volumes by 1.5% on average. Its competing phases and elements may have used any of our builds. Put on one zero, their energies agreed within 0.13 meV per atom in nine of ten, but about one magnetic run in fifty ended in another state."}, "notes": ["A learned potential took the relaxation's first steps, and DFT finished it. No distortion of lower symmetry was looked for, except any that an order of spins or orbitals brings, so the crystal may be unstable against one.", "The values with spin–orbit coupling rest on a further run, with no atom moved. All the others leave it out. In our tests on six compounds, our DFT code and VASP differed by 0.01 eV per atom on average in the coupling's effect on the formation energy.", "The hull is built from a list of measured and predicted phases of these elements, in the same method. Most of those were relaxed by a learned potential and then loosely by DFT, which in a few left the potential's cell as it was.", "In our tests the cohesive energies of 22 transition metals missed by 0.4 eV per atom on average, and a compound carries its elements' errors in proportion.", "The states at the Fermi level are averaged over about 0.1 eV.", "The formation energy is relative to fcc Au and grey Sn.", "Our list of phases has no other structure of this formula, so none was compared.", "r²SCAN puts grey tin, the reference for Sn, about 0.1 eV per atom too far below white tin, the metal (against the real difference in Mehl et al., arXiv:2010.07168). So a metal's formation energy can be about 0.1 eV too high for each Sn atom, as our fit to measured intermetallics also finds, with a wide scatter. That changes its energy above the hull only where elemental Sn is a competing phase."], "values": {"formation_energy_eV_per_atom": -0.028, "energy_above_hull_meV_per_atom": 83, "cohesive_energy_eV_per_atom": 3.38, "band_gap_eV": 0.0, "states_at_fermi_level_per_eV_per_atom": 0.37, "unenhanced_sommerfeld_coefficient_mJ_per_K2_per_mol_of_atoms": 0.86, "density_g_per_cm3": 12.66, "volume_Å3_per_atom": 21.43, "magnetic_order": "none", "formation_energy_with_spin_orbit_eV_per_atom": -0.015, "band_gap_with_spin_orbit_eV": 0.0, "states_at_fermi_level_with_spin_orbit_per_eV_per_atom": 0.37, "dimensions_of_bonding": 3, "is_polar": false, "nearest_neighbours_Å": {"Au–Sn": 2.9}, "neighbours": {"Au": "6 Sn (3 at 2.90 and 3 at 2.94 Å) and 3 Au at 3.13 Å", "Sn": "8 Au (4 at 2.90 and 4 at 2.94 Å)"}, "shortest_distances_of_other_pairs_Å": {"Sn–Sn": 3.95}, "lowest_mixture_of_other_formulas": [{"formula": "AuSn", "space_group": "P6_3/mmc", "share_of_atoms": 0.857, "formation_energy_eV_per_atom": -0.13, "structure_is_from": "the Materials Project"}, {"formula": "Au", "share_of_atoms": 0.143}], "energy_above_that_mixture_meV_per_atom": 83}, "structure": {"cell": {"a": 8.435}, "sites": [["Au", "16c", 0.0853, 0.0853, 0.0853], ["Sn", "12a", 0.375, 0, 0.25]], "relaxed_in": "r²SCAN", "before_relaxation": {"source": "a calculated one from the Alexandria database", "space_group": "I-43d", "cell": {"a": 8.525}, "sites": [["Au", "16c", 0.0841, 0.0841, 0.0841], ["Sn", "12a", 0.375, 0, 0.25]]}}, "notes_on_the_results": {"notes": ["The relaxed crystal is itself among the listed phases, one from Alexandria.", "No lower state came from starting with parallel spins."]}, "run_times": {"relaxation_and_ground_state": ["The learned potential PET-MAD, first guess at the structure, which DFT may not use (14 atoms): 13 s on 4 vCPUs (AMD EPYC).", "Our DFT code, r²SCAN single point, 5 runs (14 atoms): from 14 s (5×5×5 k-mesh, light settings) to 30 s (7×7×7 k-mesh) on 4 vCPUs (Intel Xeon), summing to 1.9 min.", "Our DFT code, r²SCAN relaxation (14 atoms, 5×5×5 k-mesh, 5 steps): 36 s on 4 vCPUs (Intel Xeon).", "Our DFT code, r²SCAN single point with band energies (14 atoms, 6×6×6 k-mesh, bands at 47 k-points): 7 s on 16 vCPUs (AMD EPYC).", "Our DFT code, r²SCAN single point with density of states (14 atoms, 4×4×4 k-mesh, 8×8×8 k-mesh for the density of states): 32 s on 4 vCPUs (Intel Xeon).", "Our DFT code, r²SCAN+SOC single point with density of states (14 atoms, 4×4×4 k-mesh, 8×8×8 k-mesh for the density of states): 45 s on 16 vCPUs (Intel Xeon).", "Together these used 27 vCPU-minutes."]}}